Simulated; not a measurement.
{"material": "amorphous Sc₀.₆Ca₀.₄O₁.₃ on GaN", "family": "amorphous insulators on GaN and silicon carbide", "design": {"channel": "GaN", "host": "Sc", "guest": "Ca", "share": 0.4, "nitrogen": 0}, "what": "one periodic stack of amorphous Sc₀.₆Ca₀.₄O₁.₃ and GaN(0001), with two interfaces", "formula": "Ca20Ga120Sc30H18N120O74", "method": "Quenched from the melt with the learned potential PET-MAD, and partly relaxed in r²SCAN with the channel's inner planes held. The barriers use this stack's line-up, HSE06 edges for the channel, and dielectric-dependent PBE0 edges for the vibrating glass. The channel is two mirrored halves, whose backs are capped with hydrogen and face each other across a gap.", "check_against_measurements": {"summary": "Barriers for holes were compared with 18 photoemission values from three groups, mostly of simple oxides on GaN. A change of insulator within one group's values was 0.63 eV off, against 1.03 eV for predicting no change, but among the metal oxides alone it was hardly better than predicting no change. Barriers for electrons failed the same check (1.6 eV off, no better than no change), and oxynitrides, the interface's own dipole and the other properties are unchecked.", "properties": {"barrier for holes": {"bar": "missed, with an error in a change of 0.63 eV, where 0.5 was allowed and predicting no change gives 1.03", "least_change_taken_as_resolved": "0.65 eV"}}, "failed": {"barrier for electrons": "an error in a change of 1.63 eV, against a bar of 0.50 and 1.60 for predicting no change"}}, "known_limit": "Against 12 measured cases on GaN and SiC, ten of this method's conduction edges were within about 0.8 eV, as often high as low. MgO's was about 3 eV too low, and that of an oxide of Al and Ti 1.5 eV too high. So a change in the barrier for electrons between insulators was no better than predicting none.", "caveats": ["By our own rule, a cell is partly crystallised if its cations' strongest Bragg peak is over half a perfect crystal's. Glassy ones have 0.15 to 0.4 of it, and some lie between.", "The hybrid's gaps of these glasses can miss those of real films by about 2 eV either way. Silica's is 9.9 eV against a measured 8.9 (Afanas'ev and Stesmans, 2000), and MgO's barriers on GaN are 2.3 eV for holes and 0.1 for electrons, against a measured 1.2 and 2.8 (Supardan and colleagues, 2019)."], "quench_ps": 13.8, "partly_crystallised": false, "strongest_bragg_peak_of_the_cations": 0.213, "barriers_ev": {"electrons": 2.017, "holes": 0.482}, "r2scan_gap_at_one_k_point_ev": 1.216, "largest_force_left_ev_angstrom": 0.127, "structure_from_learned_potential": {"lattice_angstrom": [[9.567, 5.524, 0.0], [-9.567, 5.524, 0.0], [0.0, 0.0, 47.802]], "sites_fractional": [["Ga", 0.0035, 0.5076, 0.5883], ["Ga", 0.1665, 0.8357, 0.5799], ["Ga", 0.0089, 0.0026, 0.59], ["Ga", 0.1646, 0.3394, 0.59], ["Ga", 0.3417, 0.673, 0.5879], ["Ga", 0.3449, 0.1918, 0.5854], ["Ga", 0.4857, 0.4818, 0.584], ["Ga", 0.6647, 0.8348, 0.5869], ["Ga", 0.5005, 0.0035, 0.5887], ["Ga", 0.6729, 0.337, 0.5872], ["Ga", 0.8238, 0.6614, 0.5899], ["Ga", 0.8363, 0.167, 0.58], ["N", 0.174, 0.672, 0.5732], ["N", 0.3341, 0.0105, 0.5754], ["N", 0.1674, 0.1722, 0.5745], ["N", 0.3289, 0.5012, 0.5735], ["N", 0.5018, 0.8408, 0.573], ["N", 0.5133, 0.3353, 0.5695], ["N", 0.6573, 0.6613, 0.5747], ["N", 0.8407, 0.0003, 0.5741], ["N", 0.6678, 0.1663, 0.5738], ["N", 0.8368, 0.5049, 0.5739], ["N", 0.9945, 0.8302, 0.5746], ["N", 0.0001, 0.3384, 0.5736], ["Ga", 0.1677, 0.6654, 0.5321], ["Ga", 0.3355, 0.0032, 0.5324], ["Ga", 0.166, 0.1675, 0.5334], ["Ga", 0.3322, 0.5001, 0.5327], ["Ga", 0.4999, 0.834, 0.5327], ["Ga", 0.502, 0.3338, 0.5304], ["Ga", 0.6656, 0.6656, 0.5332], ["Ga", 0.8344, 0.9984, 0.5323], ["Ga", 0.6653, 0.1669, 0.5322], ["Ga", 0.8337, 0.5009, 0.5333], ["Ga", 0.9967, 0.8325, 0.5326], ["Ga", 0.0022, 0.3359, 0.5323], ["N", 0.0, 0.5, 0.5192], ["N", 0.1667, 0.8333, 0.5192], ["N", 0.0, 0.0, 0.5192], ["N", 0.1667, 0.3333, 0.5192], ["N", 0.3333, 0.6667, 0.5192], ["N", 0.3333, 0.1667, 0.5192], ["N", 0.5, 0.5, 0.5192], ["N", 0.6667, 0.8333, 0.5192], ["N", 0.5, 0.0, 0.5192], ["N", 0.6667, 0.3333, 0.5192], ["N", 0.8333, 0.6667, 0.5192], ["N", 0.8333, 0.1667, 0.5192], ["Ga", 0.0, 0.5, 0.4783], ["Ga", 0.1667, 0.8333, 0.4783], ["Ga", 0.0, 0.0, 0.4783], ["Ga", 0.1667, 0.3333, 0.4783], ["Ga", 0.3333, 0.6667, 0.4783], ["Ga", 0.3333, 0.1667, 0.4783], ["Ga", 0.5, 0.5, 0.4783], ["Ga", 0.6667, 0.8333, 0.4783], ["Ga", 0.5, 0.0, 0.4783], ["Ga", 0.6667, 0.3333, 0.4783], ["Ga", 0.8333, 0.6667, 0.4783], ["Ga", 0.8333, 0.1667, 0.4783], ["N", 0.1667, 0.6667, 0.4649], ["N", 0.3333, 1.0, 0.4649], ["N", 0.1667, 0.1667, 0.4649], ["N", 0.3333, 0.5, 0.4649], ["N", 0.5, 0.8333, 0.4649], ["N", 0.5, 0.3333, 0.4649], ["N", 0.6667, 0.6667, 0.4649], ["N", 0.8333, 1.0, 0.4649], ["N", 0.6667, 0.1667, 0.4649], ["N", 0.8333, 0.5, 0.4649], ["N", 0.0, 0.8333, 0.4649], ["N", 1.0, 0.3333, 0.4649], ["Ga", 0.1667, 0.6667, 0.424], ["Ga", 0.3333, 1.0, 0.424], ["Ga", 0.1667, 0.1667, 0.424], ["Ga", 0.3333, 0.5, 0.424], ["Ga", 0.5, 0.8333, 0.424], ["Ga", 0.5, 0.3333, 0.424], ["Ga", 0.6667, 0.6667, 0.424], ["Ga", 0.8333, 1.0, 0.424], ["Ga", 0.6667, 0.1667, 0.424], ["Ga", 0.8333, 0.5, 0.424], ["Ga", 0.0, 0.8333, 0.424], ["Ga", 1.0, 0.3333, 0.424], ["N", 0.0, 0.5, 0.4106], ["N", 0.1667, 0.8333, 0.4106], ["N", 0.0, 0.0, 0.4106], ["N", 0.1667, 0.3333, 0.4106], ["N", 0.3333, 0.6667, 0.4106], ["N", 0.3333, 0.1667, 0.4106], ["N", 0.5, 0.5, 0.4106], ["N", 0.6667, 0.8333, 0.4106], ["N", 0.5, 0.0, 0.4106], ["N", 0.6667, 0.3333, 0.4106], ["N", 0.8333, 0.6667, 0.4106], ["N", 0.8333, 0.1667, 0.4106], ["Ga", 0.0, 0.5, 0.3696], ["Ga", 0.1667, 0.8333, 0.3696], ["Ga", 0.0, 0.0, 0.3696], ["Ga", 0.1667, 0.3333, 0.3696], ["Ga", 0.3333, 0.6667, 0.3696], ["Ga", 0.3333, 0.1667, 0.3696], ["Ga", 0.5, 0.5, 0.3696], ["Ga", 0.6667, 0.8333, 0.3696], ["Ga", 0.5, 0.0, 0.3696], ["Ga", 0.6667, 0.3333, 0.3696], ["Ga", 0.8333, 0.6667, 0.3696], ["Ga", 0.8333, 0.1667, 0.3696], ["N", 0.1667, 0.6667, 0.3562], ["N", 0.3333, 1.0, 0.3562], ["N", 0.1667, 0.1667, 0.3562], ["N", 0.3333, 0.5, 0.3562], ["N", 0.5, 0.8333, 0.3562], ["N", 0.5, 0.3333, 0.3562], ["N", 0.6667, 0.6667, 0.3562], ["N", 0.8333, 1.0, 0.3562], ["N", 0.6667, 0.1667, 0.3562], ["N", 0.8333, 0.5, 0.3562], ["N", 0.0, 0.8333, 0.3562], ["N", 1.0, 0.3333, 0.3562], ["H", 0.3333, 1.0, 0.3349], ["H", 0.1667, 0.1667, 0.3349], ["H", 0.3333, 0.5, 0.3349], ["H", 0.5, 0.8333, 0.3349], ["H", 0.6667, 0.6667, 0.3349], ["H", 0.6667, 0.1667, 0.3349], ["H", 0.8333, 0.5, 0.3349], ["H", 0.0, 0.8333, 0.3349], ["H", 1.0, 0.3333, 0.3349], ["Ga", 0.0003, 0.5026, 0.9993], ["Ga", 0.1653, 0.8288, 0.9976], ["Ga", 0.9994, 0.9941, 0.9986], ["Ga", 0.1676, 0.3313, 0.0085], ["Ga", 0.3302, 0.6632, 0.9973], ["Ga", 0.3297, 0.1606, 0.9975], ["Ga", 0.5008, 0.4971, 0.0009], ["Ga", 0.6646, 0.829, 0.0005], ["Ga", 0.5007, 0.9957, 0.9986], ["Ga", 0.6662, 0.3282, 0.9996], ["Ga", 0.8334, 0.6637, 0.0005], ["Ga", 0.8302, 0.1608, 0.0002], ["N", 0.1668, 0.6652, 0.0129], ["N", 0.3328, 0.9967, 0.0119], ["N", 0.1645, 0.1615, 0.0132], ["N", 0.3336, 0.4993, 0.0138], ["N", 0.4974, 0.8285, 0.013], ["N", 0.4967, 0.326, 0.0127], ["N", 0.6674, 0.6646, 0.0142], ["N", 0.8346, 0.9966, 0.0132], ["N", 0.6658, 0.1623, 0.0135], ["N", 0.8313, 0.4959, 0.0136], ["N", 0.0006, 0.8312, 0.0132], ["N", 0.9988, 0.3314, 0.0129], ["Ga", 0.1673, 0.6673, 0.0536], ["Ga", 0.3334, 0.9991, 0.0532], ["Ga", 0.1667, 0.1633, 0.055], ["Ga", 0.3359, 0.5031, 0.0551], ["Ga", 0.4995, 0.833, 0.0538], ["Ga", 0.4996, 0.3317, 0.0537], ["Ga", 0.6675, 0.667, 0.0546], ["Ga", 0.8337, 0.9992, 0.0541], ["Ga", 0.6657, 0.1658, 0.0542], ["Ga", 0.8328, 0.4995, 0.0542], ["Ga", 0.0006, 0.8329, 0.0539], ["Ga", 0.9976, 0.3335, 0.055], ["N", 0.0, 0.5, 0.0677], ["N", 0.1667, 0.8333, 0.0677], ["N", 0.0, 0.0, 0.0677], ["N", 0.1667, 0.3333, 0.0677], ["N", 0.3333, 0.6667, 0.0677], ["N", 0.3333, 0.1667, 0.0677], ["N", 0.5, 0.5, 0.0677], ["N", 0.6667, 0.8333, 0.0677], ["N", 0.5, 0.0, 0.0677], ["N", 0.6667, 0.3333, 0.0677], ["N", 0.8333, 0.6667, 0.0677], ["N", 0.8333, 0.1667, 0.0677], ["Ga", 0.0, 0.5, 0.1087], ["Ga", 0.1667, 0.8333, 0.1087], ["Ga", 0.0, 0.0, 0.1087], ["Ga", 0.1667, 0.3333, 0.1087], ["Ga", 0.3333, 0.6667, 0.1087], ["Ga", 0.3333, 0.1667, 0.1087], ["Ga", 0.5, 0.5, 0.1087], ["Ga", 0.6667, 0.8333, 0.1087], ["Ga", 0.5, 0.0, 0.1087], ["Ga", 0.6667, 0.3333, 0.1087], ["Ga", 0.8333, 0.6667, 0.1087], ["Ga", 0.8333, 0.1667, 0.1087], ["N", 0.1667, 0.6667, 0.1221], ["N", 0.3333, 1.0, 0.1221], ["N", 0.1667, 0.1667, 0.1221], ["N", 0.3333, 0.5, 0.1221], ["N", 0.5, 0.8333, 0.1221], ["N", 0.5, 0.3333, 0.1221], ["N", 0.6667, 0.6667, 0.1221], ["N", 0.8333, 1.0, 0.1221], ["N", 0.6667, 0.1667, 0.1221], ["N", 0.8333, 0.5, 0.1221], ["N", 0.0, 0.8333, 0.1221], ["N", 1.0, 0.3333, 0.1221], ["Ga", 0.1667, 0.6667, 0.163], ["Ga", 0.3333, 1.0, 0.163], ["Ga", 0.1667, 0.1667, 0.163], ["Ga", 0.3333, 0.5, 0.163], ["Ga", 0.5, 0.8333, 0.163], ["Ga", 0.5, 0.3333, 0.163], ["Ga", 0.6667, 0.6667, 0.163], ["Ga", 0.8333, 1.0, 0.163], ["Ga", 0.6667, 0.1667, 0.163], ["Ga", 0.8333, 0.5, 0.163], ["Ga", 0.0, 0.8333, 0.163], ["Ga", 1.0, 0.3333, 0.163], ["N", 0.0, 0.5, 0.1764], ["N", 0.1667, 0.8333, 0.1764], ["N", 0.0, 0.0, 0.1764], ["N", 0.1667, 0.3333, 0.1764], ["N", 0.3333, 0.6667, 0.1764], ["N", 0.3333, 0.1667, 0.1764], ["N", 0.5, 0.5, 0.1764], ["N", 0.6667, 0.8333, 0.1764], ["N", 0.5, 0.0, 0.1764], ["N", 0.6667, 0.3333, 0.1764], ["N", 0.8333, 0.6667, 0.1764], ["N", 0.8333, 0.1667, 0.1764], ["Ga", 0.0, 0.5, 0.2173], ["Ga", 0.1667, 0.8333, 0.2173], ["Ga", 0.0, 0.0, 0.2173], ["Ga", 0.1667, 0.3333, 0.2173], ["Ga", 0.3333, 0.6667, 0.2173], ["Ga", 0.3333, 0.1667, 0.2173], ["Ga", 0.5, 0.5, 0.2173], ["Ga", 0.6667, 0.8333, 0.2173], ["Ga", 0.5, 0.0, 0.2173], ["Ga", 0.6667, 0.3333, 0.2173], ["Ga", 0.8333, 0.6667, 0.2173], ["Ga", 0.8333, 0.1667, 0.2173], ["N", 0.1667, 0.6667, 0.2307], ["N", 0.3333, 1.0, 0.2307], ["N", 0.1667, 0.1667, 0.2307], ["N", 0.3333, 0.5, 0.2307], ["N", 0.5, 0.8333, 0.2307], ["N", 0.5, 0.3333, 0.2307], ["N", 0.6667, 0.6667, 0.2307], ["N", 0.8333, 1.0, 0.2307], ["N", 0.6667, 0.1667, 0.2307], ["N", 0.8333, 0.5, 0.2307], ["N", 0.0, 0.8333, 0.2307], ["N", 1.0, 0.3333, 0.2307], ["H", 0.3333, 1.0, 0.2521], ["H", 0.1667, 0.1667, 0.2521], ["H", 0.3333, 0.5, 0.2521], ["H", 0.5, 0.8333, 0.2521], ["H", 0.6667, 0.6667, 0.2521], ["H", 0.6667, 0.1667, 0.2521], ["H", 0.8333, 0.5, 0.2521], ["H", 0.0, 0.8333, 0.2521], ["H", 1.0, 0.3333, 0.2521], ["O", 0.3664, 0.8189, 0.6789], ["Sc", 0.3215, 0.6973, 0.8431], ["Sc", 0.7449, 0.7235, 0.7771], ["O", 0.3418, 0.0761, 0.8573], ["O", 0.9927, 0.4945, 0.9614], ["Sc", 0.8309, 0.1209, 0.7612], ["Ca", 0.0356, 0.0369, 0.7796], ["O", 0.8205, 0.8189, 0.9146], ["O", 0.8432, 0.3238, 0.9154], ["O", 0.9937, 0.1506, 0.9151], ["Ca", 0.8449, 0.1762, 0.879], ["Sc", 0.8728, 0.8554, 0.8337], ["Sc", 0.0518, 0.3719, 0.8099], ["O", 0.3483, 0.1307, 0.6674], ["O", 0.8009, 0.9139, 0.7941], ["Ca", 0.7361, 0.2999, 0.8192], ["Ca", 0.5684, 0.4813, 0.6463], ["O", 0.2178, 0.5178, 0.7008], ["Ca", 0.3361, 0.9843, 0.933], ["O", 0.4938, 0.8197, 0.8182], ["Sc", 0.9986, 0.8127, 0.9359], ["O", 0.6611, 0.3955, 0.6784], ["O", 0.3951, 0.3375, 0.6151], ["O", 0.2285, 0.5555, 0.8138], ["O", 0.6733, 0.1001, 0.789], ["O", 0.1885, 0.895, 0.715], ["O", 0.4927, 0.526, 0.6863], ["O", 0.8836, 0.3073, 0.7402], ["O", 0.6294, 0.1256, 0.8507], ["O", 0.5278, 0.3421, 0.7317], ["Ca", 0.1752, 0.6509, 0.9022], ["Sc", 0.5037, 0.9578, 0.7666], ["O", 0.372, 0.689, 0.6258], ["O", 0.0035, 0.9927, 0.9593], ["O", 0.9491, 0.7785, 0.8621], ["O", 0.5352, 0.3106, 0.8102], ["Sc", 0.6609, 0.6536, 0.9413], ["Sc", 0.4092, 0.4874, 0.8886], ["O", 0.9638, 0.8183, 0.756], ["Ca", 0.2121, 0.2038, 0.6447], ["Ca", 0.4404, 0.3584, 0.772], ["O", 0.2522, 0.0975, 0.7642], ["O", 0.5147, 0.9942, 0.9599], ["O", 0.3297, 0.6576, 0.9596], ["Ca", 0.3469, 0.1352, 0.7188], ["O", 0.5552, 0.5742, 0.7938], ["Sc", 0.6119, 0.5044, 0.8306], ["O", 0.3683, 0.8313, 0.9097], ["O", 0.9369, 0.4627, 0.7966], ["O", 0.7679, 0.4755, 0.8516], ["Ca", 0.9798, 0.6339, 0.8295], ["Sc", 0.6856, 0.8261, 0.8871], ["O", 0.7854, 0.9621, 0.8547], ["Ca", 0.6839, 0.2699, 0.7175], ["Sc", 0.7736, 0.8811, 0.7176], ["Sc", 0.7972, 0.6122, 0.8827], ["Sc", 0.2178, 0.6947, 0.7107], ["O", 0.1521, 0.8292, 0.9596], ["Ca", 0.3356, 0.0824, 0.8114], ["O", 0.6723, 0.3177, 0.9609], ["Ca", 0.1893, 0.5355, 0.6519], ["O", 0.5303, 0.6744, 0.9117], ["O", 0.8363, 0.6605, 0.9615], ["Ca", 0.8288, 0.8514, 0.6507], ["Sc", 0.5186, 0.8571, 0.6475], ["O", 0.8191, 0.6763, 0.81], ["Ca", 0.8678, 0.526, 0.6536], ["Sc", 0.4183, 0.5902, 0.718], ["Sc", 0.4813, 0.8058, 0.9373], ["Sc", 0.1784, 0.8837, 0.758], ["Sc", 0.6704, 0.1587, 0.9351], ["O", 0.6674, 0.9657, 0.7397], ["O", 0.3277, 0.4583, 0.7488], ["O", 0.6196, 0.1104, 0.6817], ["Sc", 0.6682, 0.9951, 0.8261], ["O", 0.3048, 0.1537, 0.9593], ["O", 0.3009, 0.3293, 0.9145], ["O", 0.0859, 0.9706, 0.8238], ["O", 0.1001, 0.663, 0.7452], ["Sc", 0.1612, 0.1393, 0.9274], ["O", 0.3221, 0.8997, 0.7848], ["Ca", 0.397, 0.6378, 0.7826], ["O", 0.6733, 0.8661, 0.6241], ["O", 0.6886, 0.9916, 0.9127], ["Sc", 0.534, 0.9394, 0.7067], ["O", 0.5125, 0.5046, 0.9635], ["O", 0.4889, 0.0585, 0.7341], ["O", 0.5273, 0.1753, 0.9105], ["O", 0.0271, 0.5413, 0.6249], ["O", 0.1424, 0.3425, 0.6275], ["O", 0.4021, 0.7594, 0.7354], ["O", 0.9166, 0.265, 0.837], ["O", 0.7891, 0.651, 0.6278], ["Sc", 0.9691, 0.7299, 0.7166], ["Sc", 0.9306, 0.4927, 0.7566], ["Ca", 0.1046, 0.3208, 0.7339], ["O", 0.2928, 0.5635, 0.8737], ["Sc", 0.1546, 0.9195, 0.8656], ["O", 0.4834, 0.392, 0.8638], ["O", 0.0318, 0.2416, 0.7792], ["O", 0.6627, 0.3348, 0.625], ["O", 0.6697, 0.8281, 0.9617], ["O", 0.9642, 0.6455, 0.911], ["Sc", 0.8375, 0.9954, 0.9392], ["Ca", 0.2145, 0.8916, 0.6668], ["Ca", 0.4895, 0.3282, 0.9377], ["O", 0.6443, 0.6837, 0.7359], ["O", 0.8569, 0.7817, 0.693], ["O", 0.6505, 0.8698, 0.6838], ["O", 0.9386, 0.0665, 0.7329], ["O", 0.672, 0.6769, 0.8603], ["O", 0.1461, 0.9701, 0.9078], ["Ca", 0.0216, 0.3357, 0.9402], ["O", 0.0387, 0.9977, 0.6279], ["O", 0.8176, 0.5327, 0.7295], ["Sc", 0.5221, 0.2183, 0.87], ["O", 0.4922, 0.0091, 0.6272], ["Sc", 0.5481, 0.1875, 0.6546], ["Sc", 0.638, 0.5133, 0.711], ["Sc", 0.8363, 0.484, 0.9379], ["O", 0.1833, 0.7522, 0.8561], ["O", 0.6776, 0.5091, 0.9163], ["O", 0.8351, 0.1556, 0.9616], ["O", 0.0552, 0.6638, 0.6833]]}, "structure_after_r2scan": {"lattice_angstrom": [[9.567, 5.524, 0.0], [-9.567, 5.524, 0.0], [0.0, 0.0, 47.802]], "sites_fractional": [["Ga", 0.0027, 0.5075, 0.5885], ["Ga", 0.1659, 0.8351, 0.5807], ["Ga", 0.0085, 0.0028, 0.5904], ["Ga", 0.1646, 0.3396, 0.5903], ["Ga", 0.342, 0.6735, 0.5885], ["Ga", 0.3442, 0.1912, 0.5859], ["Ga", 0.4847, 0.481, 0.5844], ["Ga", 0.6641, 0.835, 0.5876], ["Ga", 0.5, 0.0034, 0.5892], ["Ga", 0.6725, 0.3372, 0.5872], ["Ga", 0.8235, 0.6618, 0.5902], ["Ga", 0.8356, 0.1666, 0.5807], ["N", 0.174, 0.672, 0.5733], ["N", 0.3335, 0.01, 0.5755], ["N", 0.1671, 0.1722, 0.5746], ["N", 0.329, 0.5017, 0.5736], ["N", 0.5018, 0.8411, 0.5733], ["N", 0.5121, 0.335, 0.5696], ["N", 0.6564, 0.6613, 0.575], ["N", 0.84, 0.0001, 0.5742], ["N", 0.6673, 0.1662, 0.5739], ["N", 0.8365, 0.5055, 0.5739], ["N", 0.9947, 0.8306, 0.5748], ["N", 0.9994, 0.3381, 0.5738], ["Ga", 0.1679, 0.6655, 0.5324], ["Ga", 0.3354, 0.0032, 0.5328], ["Ga", 0.1659, 0.1676, 0.5336], ["Ga", 0.3321, 0.5002, 0.5329], ["Ga", 0.4999, 0.8341, 0.5331], ["Ga", 0.5019, 0.3338, 0.5306], ["Ga", 0.6652, 0.6655, 0.5336], ["Ga", 0.8344, 0.9985, 0.5327], ["Ga", 0.6653, 0.1669, 0.5325], ["Ga", 0.8336, 0.5011, 0.5335], ["Ga", 0.9968, 0.8325, 0.5329], ["Ga", 0.002, 0.3358, 0.5326], ["N", 0.0, 0.5, 0.5192], ["N", 0.1667, 0.8333, 0.5192], ["N", 0.0, 0.0, 0.5192], ["N", 0.1667, 0.3333, 0.5192], ["N", 0.3333, 0.6667, 0.5192], ["N", 0.3333, 0.1667, 0.5192], ["N", 0.5, 0.5, 0.5192], ["N", 0.6667, 0.8333, 0.5192], ["N", 0.5, 0.0, 0.5192], ["N", 0.6667, 0.3333, 0.5192], ["N", 0.8333, 0.6667, 0.5192], ["N", 0.8333, 0.1667, 0.5192], ["Ga", 0.0, 0.5, 0.4783], ["Ga", 0.1667, 0.8333, 0.4783], ["Ga", 0.0, 0.0, 0.4783], ["Ga", 0.1667, 0.3333, 0.4783], ["Ga", 0.3333, 0.6667, 0.4783], ["Ga", 0.3333, 0.1667, 0.4783], ["Ga", 0.5, 0.5, 0.4783], ["Ga", 0.6667, 0.8333, 0.4783], ["Ga", 0.5, 0.0, 0.4783], ["Ga", 0.6667, 0.3333, 0.4783], ["Ga", 0.8333, 0.6667, 0.4783], ["Ga", 0.8333, 0.1667, 0.4783], ["N", 0.1667, 0.6667, 0.4649], ["N", 0.3333, 1.0, 0.4649], ["N", 0.1667, 0.1667, 0.4649], ["N", 0.3333, 0.5, 0.4649], ["N", 0.5, 0.8333, 0.4649], ["N", 0.5, 0.3333, 0.4649], ["N", 0.6667, 0.6667, 0.4649], ["N", 0.8333, 1.0, 0.4649], ["N", 0.6667, 0.1667, 0.4649], ["N", 0.8333, 0.5, 0.4649], ["N", 0.0, 0.8333, 0.4649], ["N", 1.0, 0.3333, 0.4649], ["Ga", 0.1667, 0.6667, 0.424], ["Ga", 0.3333, 1.0, 0.424], ["Ga", 0.1667, 0.1667, 0.424], ["Ga", 0.3333, 0.5, 0.424], ["Ga", 0.5, 0.8333, 0.424], ["Ga", 0.5, 0.3333, 0.424], ["Ga", 0.6667, 0.6667, 0.424], ["Ga", 0.8333, 1.0, 0.424], ["Ga", 0.6667, 0.1667, 0.424], ["Ga", 0.8333, 0.5, 0.424], ["Ga", 0.0, 0.8333, 0.424], ["Ga", 1.0, 0.3333, 0.424], ["N", 0.0, 0.5, 0.4106], ["N", 0.1667, 0.8333, 0.4106], ["N", 0.0, 0.0, 0.4106], ["N", 0.1667, 0.3333, 0.4106], ["N", 0.3333, 0.6667, 0.4106], ["N", 0.3333, 0.1667, 0.4106], ["N", 0.5, 0.5, 0.4106], ["N", 0.6667, 0.8333, 0.4106], ["N", 0.5, 0.0, 0.4106], ["N", 0.6667, 0.3333, 0.4106], ["N", 0.8333, 0.6667, 0.4106], ["N", 0.8333, 0.1667, 0.4106], ["Ga", 0.0, 0.5, 0.3696], ["Ga", 0.1667, 0.8333, 0.3696], ["Ga", 0.0, 0.0, 0.3696], ["Ga", 0.1667, 0.3333, 0.3696], ["Ga", 0.3333, 0.6667, 0.3696], ["Ga", 0.3333, 0.1667, 0.3696], ["Ga", 0.5, 0.5, 0.3696], ["Ga", 0.6667, 0.8333, 0.3696], ["Ga", 0.5, 0.0, 0.3696], ["Ga", 0.6667, 0.3333, 0.3696], ["Ga", 0.8333, 0.6667, 0.3696], ["Ga", 0.8333, 0.1667, 0.3696], ["N", 0.1667, 0.6667, 0.3562], ["N", 0.3333, 1.0, 0.3562], ["N", 0.1667, 0.1667, 0.3562], ["N", 0.3333, 0.5, 0.3562], ["N", 0.5, 0.8333, 0.3562], ["N", 0.5, 0.3333, 0.3562], ["N", 0.6667, 0.6667, 0.3562], ["N", 0.8333, 1.0, 0.3562], ["N", 0.6667, 0.1667, 0.3562], ["N", 0.8333, 0.5, 0.3562], ["N", 0.0, 0.8333, 0.3562], ["N", 1.0, 0.3333, 0.3562], ["H", 0.3333, 1.0, 0.3349], ["H", 0.1667, 0.1667, 0.3349], ["H", 0.3333, 0.5, 0.3349], ["H", 0.5, 0.8333, 0.3349], ["H", 0.6667, 0.6667, 0.3349], ["H", 0.6667, 0.1667, 0.3349], ["H", 0.8333, 0.5, 0.3349], ["H", 0.0, 0.8333, 0.3349], ["H", 1.0, 0.3333, 0.3349], ["Ga", 0.0004, 0.5032, 0.9994], ["Ga", 0.1649, 0.8299, 0.9979], ["Ga", 0.9993, 0.9947, 0.9984], ["Ga", 0.1682, 0.3322, 0.0085], ["Ga", 0.3311, 0.6644, 0.9983], ["Ga", 0.3296, 0.1622, 0.9971], ["Ga", 0.5011, 0.4974, 0.001], ["Ga", 0.6648, 0.83, 0.0007], ["Ga", 0.5007, 0.9966, 0.9987], ["Ga", 0.6661, 0.329, 0.9993], ["Ga", 0.8338, 0.6645, 0.0003], ["Ga", 0.8302, 0.1614, 0.0001], ["N", 0.1665, 0.666, 0.0132], ["N", 0.3331, 0.9982, 0.0119], ["N", 0.1646, 0.1621, 0.0131], ["N", 0.3345, 0.4998, 0.0142], ["N", 0.4985, 0.8305, 0.0134], ["N", 0.497, 0.3263, 0.0128], ["N", 0.668, 0.6654, 0.0142], ["N", 0.835, 0.9976, 0.0132], ["N", 0.6662, 0.1633, 0.0134], ["N", 0.8312, 0.4966, 0.0135], ["N", 0.0003, 0.8321, 0.0133], ["N", 0.999, 0.332, 0.013], ["Ga", 0.167, 0.6675, 0.0536], ["Ga", 0.3334, 0.9994, 0.053], ["Ga", 0.1666, 0.1633, 0.0547], ["Ga", 0.336, 0.503, 0.0551], ["Ga", 0.4998, 0.8335, 0.0538], ["Ga", 0.4996, 0.3316, 0.0536], ["Ga", 0.6677, 0.6672, 0.0544], ["Ga", 0.8337, 0.9993, 0.0539], ["Ga", 0.6657, 0.166, 0.0539], ["Ga", 0.8325, 0.4996, 0.054], ["Ga", 0.0003, 0.8329, 0.0538], ["Ga", 0.9976, 0.3335, 0.0548], ["N", 0.0, 0.5, 0.0677], ["N", 0.1667, 0.8333, 0.0677], ["N", 0.0, 0.0, 0.0677], ["N", 0.1667, 0.3333, 0.0677], ["N", 0.3333, 0.6667, 0.0677], ["N", 0.3333, 0.1667, 0.0677], ["N", 0.5, 0.5, 0.0677], ["N", 0.6667, 0.8333, 0.0677], ["N", 0.5, 0.0, 0.0677], ["N", 0.6667, 0.3333, 0.0677], ["N", 0.8333, 0.6667, 0.0677], ["N", 0.8333, 0.1667, 0.0677], ["Ga", 0.0, 0.5, 0.1087], ["Ga", 0.1667, 0.8333, 0.1087], ["Ga", 0.0, 0.0, 0.1087], ["Ga", 0.1667, 0.3333, 0.1087], ["Ga", 0.3333, 0.6667, 0.1087], ["Ga", 0.3333, 0.1667, 0.1087], ["Ga", 0.5, 0.5, 0.1087], ["Ga", 0.6667, 0.8333, 0.1087], ["Ga", 0.5, 0.0, 0.1087], ["Ga", 0.6667, 0.3333, 0.1087], ["Ga", 0.8333, 0.6667, 0.1087], ["Ga", 0.8333, 0.1667, 0.1087], ["N", 0.1667, 0.6667, 0.1221], ["N", 0.3333, 1.0, 0.1221], ["N", 0.1667, 0.1667, 0.1221], ["N", 0.3333, 0.5, 0.1221], ["N", 0.5, 0.8333, 0.1221], ["N", 0.5, 0.3333, 0.1221], ["N", 0.6667, 0.6667, 0.1221], ["N", 0.8333, 1.0, 0.1221], ["N", 0.6667, 0.1667, 0.1221], ["N", 0.8333, 0.5, 0.1221], ["N", 0.0, 0.8333, 0.1221], ["N", 1.0, 0.3333, 0.1221], ["Ga", 0.1667, 0.6667, 0.163], ["Ga", 0.3333, 1.0, 0.163], ["Ga", 0.1667, 0.1667, 0.163], ["Ga", 0.3333, 0.5, 0.163], ["Ga", 0.5, 0.8333, 0.163], ["Ga", 0.5, 0.3333, 0.163], ["Ga", 0.6667, 0.6667, 0.163], ["Ga", 0.8333, 1.0, 0.163], ["Ga", 0.6667, 0.1667, 0.163], ["Ga", 0.8333, 0.5, 0.163], ["Ga", 0.0, 0.8333, 0.163], ["Ga", 1.0, 0.3333, 0.163], ["N", 0.0, 0.5, 0.1764], ["N", 0.1667, 0.8333, 0.1764], ["N", 0.0, 0.0, 0.1764], ["N", 0.1667, 0.3333, 0.1764], ["N", 0.3333, 0.6667, 0.1764], ["N", 0.3333, 0.1667, 0.1764], ["N", 0.5, 0.5, 0.1764], ["N", 0.6667, 0.8333, 0.1764], ["N", 0.5, 0.0, 0.1764], ["N", 0.6667, 0.3333, 0.1764], ["N", 0.8333, 0.6667, 0.1764], ["N", 0.8333, 0.1667, 0.1764], ["Ga", 0.0, 0.5, 0.2173], ["Ga", 0.1667, 0.8333, 0.2173], ["Ga", 0.0, 0.0, 0.2173], ["Ga", 0.1667, 0.3333, 0.2173], ["Ga", 0.3333, 0.6667, 0.2173], ["Ga", 0.3333, 0.1667, 0.2173], ["Ga", 0.5, 0.5, 0.2173], ["Ga", 0.6667, 0.8333, 0.2173], ["Ga", 0.5, 0.0, 0.2173], ["Ga", 0.6667, 0.3333, 0.2173], ["Ga", 0.8333, 0.6667, 0.2173], ["Ga", 0.8333, 0.1667, 0.2173], ["N", 0.1667, 0.6667, 0.2307], ["N", 0.3333, 1.0, 0.2307], ["N", 0.1667, 0.1667, 0.2307], ["N", 0.3333, 0.5, 0.2307], ["N", 0.5, 0.8333, 0.2307], ["N", 0.5, 0.3333, 0.2307], ["N", 0.6667, 0.6667, 0.2307], ["N", 0.8333, 1.0, 0.2307], ["N", 0.6667, 0.1667, 0.2307], ["N", 0.8333, 0.5, 0.2307], ["N", 0.0, 0.8333, 0.2307], ["N", 1.0, 0.3333, 0.2307], ["H", 0.3333, 1.0, 0.2521], ["H", 0.1667, 0.1667, 0.2521], ["H", 0.3333, 0.5, 0.2521], ["H", 0.5, 0.8333, 0.2521], ["H", 0.6667, 0.6667, 0.2521], ["H", 0.6667, 0.1667, 0.2521], ["H", 0.8333, 0.5, 0.2521], ["H", 0.0, 0.8333, 0.2521], ["H", 1.0, 0.3333, 0.2521], ["O", 0.3654, 0.8197, 0.6792], ["Sc", 0.3201, 0.7056, 0.8393], ["Sc", 0.737, 0.7235, 0.7775], ["O", 0.3388, 0.0651, 0.8562], ["O", 0.9891, 0.4919, 0.9617], ["Sc", 0.8254, 0.1246, 0.7598], ["Ca", 0.0304, 0.0391, 0.7782], ["O", 0.8186, 0.8184, 0.9149], ["O", 0.8403, 0.322, 0.9152], ["O", 0.9918, 0.1511, 0.915], ["Ca", 0.8397, 0.172, 0.8784], ["Sc", 0.8749, 0.863, 0.8327], ["Sc", 0.046, 0.3751, 0.8087], ["O", 0.3477, 0.134, 0.6674], ["O", 0.7972, 0.916, 0.7945], ["Ca", 0.7312, 0.2985, 0.8188], ["Ca", 0.5661, 0.4827, 0.6465], ["O", 0.2111, 0.516, 0.7004], ["Ca", 0.3326, 0.9834, 0.933], ["O", 0.4906, 0.8286, 0.8123], ["Sc", 0.9984, 0.8136, 0.9353], ["O", 0.658, 0.3967, 0.6779], ["O", 0.3934, 0.3364, 0.6153], ["O", 0.2218, 0.5603, 0.8112], ["O", 0.6749, 0.1046, 0.7886], ["O", 0.1862, 0.8984, 0.7143], ["O", 0.4902, 0.5289, 0.6854], ["O", 0.88, 0.3081, 0.7386], ["O", 0.63, 0.1217, 0.8501], ["O", 0.5267, 0.3476, 0.7308], ["Ca", 0.1742, 0.6482, 0.898], ["Sc", 0.4992, 0.9547, 0.7686], ["O", 0.3712, 0.6907, 0.6262], ["O", 0.0027, 0.9942, 0.9593], ["O", 0.9409, 0.7796, 0.8617], ["O", 0.5314, 0.3094, 0.8094], ["Sc", 0.6603, 0.6537, 0.9417], ["Sc", 0.4222, 0.497, 0.8861], ["O", 0.9577, 0.8203, 0.7551], ["Ca", 0.2104, 0.2055, 0.6457], ["Ca", 0.4387, 0.3596, 0.7711], ["O", 0.2473, 0.101, 0.7632], ["O", 0.5127, 0.9936, 0.9601], ["O", 0.3326, 0.6571, 0.9611], ["Ca", 0.3478, 0.1378, 0.7187], ["O", 0.5485, 0.5725, 0.7942], ["Sc", 0.6051, 0.4993, 0.8306], ["O", 0.3586, 0.8255, 0.9109], ["O", 0.9272, 0.461, 0.7955], ["O", 0.7649, 0.4756, 0.8508], ["Ca", 0.9717, 0.6335, 0.8281], ["Sc", 0.6811, 0.8226, 0.8877], ["O", 0.777, 0.9552, 0.8544], ["Ca", 0.6792, 0.2741, 0.717], ["Sc", 0.7659, 0.8775, 0.7179], ["Sc", 0.7948, 0.6096, 0.8825], ["Sc", 0.2152, 0.6948, 0.7105], ["O", 0.1494, 0.8322, 0.9602], ["Ca", 0.3283, 0.0864, 0.8107], ["O", 0.6702, 0.3171, 0.9607], ["Ca", 0.1871, 0.538, 0.6522], ["O", 0.5285, 0.6751, 0.9129], ["O", 0.8369, 0.6617, 0.9615], ["Ca", 0.8259, 0.852, 0.6516], ["Sc", 0.5187, 0.8613, 0.6486], ["O", 0.8119, 0.6792, 0.8104], ["Ca", 0.8668, 0.5301, 0.6541], ["Sc", 0.4123, 0.5873, 0.7173], ["Sc", 0.4772, 0.8033, 0.9376], ["Sc", 0.1749, 0.8873, 0.7574], ["Sc", 0.6675, 0.1569, 0.9348], ["O", 0.6602, 0.9575, 0.7407], ["O", 0.321, 0.4536, 0.7479], ["O", 0.6127, 0.11, 0.682], ["Sc", 0.6686, 0.9935, 0.8244], ["O", 0.3033, 0.1576, 0.959], ["O", 0.3033, 0.3367, 0.913], ["O", 0.0835, 0.9744, 0.8232], ["O", 0.0961, 0.6664, 0.7446], ["Sc", 0.163, 0.1448, 0.9259], ["O", 0.3147, 0.9045, 0.7849], ["Ca", 0.3923, 0.6335, 0.7804], ["O", 0.6738, 0.8702, 0.6245], ["O", 0.6844, 0.9884, 0.9129], ["Sc", 0.5299, 0.9403, 0.708], ["O", 0.5146, 0.5027, 0.9639], ["O", 0.4879, 0.0595, 0.7352], ["O", 0.5232, 0.1714, 0.9103], ["O", 0.0251, 0.5435, 0.625], ["O", 0.1424, 0.344, 0.6277], ["O", 0.3953, 0.7563, 0.7351], ["O", 0.9216, 0.276, 0.8378], ["O", 0.7892, 0.6548, 0.6279], ["Sc", 0.967, 0.7313, 0.7162], ["Sc", 0.928, 0.4927, 0.7554], ["Ca", 0.0994, 0.3176, 0.7326], ["O", 0.3131, 0.5824, 0.87], ["Sc", 0.1489, 0.9171, 0.8648], ["O", 0.4777, 0.3779, 0.8632], ["O", 0.0225, 0.2407, 0.7783], ["O", 0.6632, 0.338, 0.6248], ["O", 0.6699, 0.8289, 0.9621], ["O", 0.9643, 0.6449, 0.9105], ["Sc", 0.8369, 0.9952, 0.9391], ["Ca", 0.2171, 0.8944, 0.6666], ["Ca", 0.4879, 0.3292, 0.9363], ["O", 0.6318, 0.6792, 0.7363], ["O", 0.8363, 0.7631, 0.6933], ["O", 0.6483, 0.8733, 0.684], ["O", 0.9328, 0.0658, 0.7315], ["O", 0.6488, 0.6568, 0.8632], ["O", 0.145, 0.9716, 0.9072], ["Ca", 0.0193, 0.3362, 0.9396], ["O", 0.038, 0.9995, 0.6282], ["O", 0.815, 0.5342, 0.7291], ["Sc", 0.5168, 0.2086, 0.8694], ["O", 0.4887, 0.0101, 0.6275], ["Sc", 0.5469, 0.191, 0.6548], ["Sc", 0.6393, 0.522, 0.7103], ["Sc", 0.8356, 0.4835, 0.9375], ["O", 0.1757, 0.7481, 0.8546], ["O", 0.6771, 0.5099, 0.9163], ["O", 0.8339, 0.1551, 0.9617], ["O", 0.0547, 0.6685, 0.6826]]}, "definitions": "The barrier for holes is the channel's valence edge less the insulator's, and that for electrons is the insulator's conduction edge less the channel's. By our own rule, the glass's valence edge passes over one filled level for every 20 anions, which in oxides usually puts it 0.2 to 0.7 eV under the highest, and with nitrogen can put it further. Its conduction edge passes over up to as many empty levels that are spread over fewer than ten atoms.", "run_times": ["r²SCAN and HSE06 on the channel's crystal (4 atoms): 11 s on 16 vCPUs (Intel Xeon).", "melt, quench and vibrations of the glass with PET-MAD, 6 runs (108 atoms): 1,747 to 2,456 s each on 4 vCPUs (AMD EPYC).", "r²SCAN relaxation of the glass in the DFT code, 6 runs (108 atoms): 150 to 743 s each on 16 vCPUs (AMD EPYC, Intel Xeon).", "levels of the glass in the DFT code, once with HSE06 and twice with dielectric-dependent PBE0, 6 runs (108 atoms): 341 to 473 s each on 16 vCPUs (AMD EPYC, Intel Xeon).", "melt and quench of the insulator on the channel with PET-MAD, 10 runs (292 atoms): 1,396 to 2,724 s each on 16 vCPUs (AMD EPYC).", "r²SCAN relaxation of the stack in the DFT code, 10 runs (382 atoms): 433 to 1,124 s each on 16 vCPUs (Intel Xeon)."]}